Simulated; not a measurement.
{"material": "amorphous Zn₀.₈Si₀.₂O₀.₇₃N₀.₃₁ on GaN", "family": "amorphous insulators on GaN and silicon carbide", "design": {"channel": "GaN", "host": "Zn", "guest": "Si", "share": 0.2, "nitrogen": 0.3}, "what": "one periodic stack of amorphous Zn₀.₈Si₀.₂O₀.₇₃N₀.₃₁ and GaN(0001), with two interfaces", "formula": "Ga120Zn60H18N146O60Si15", "method": "Quenched from the melt with the learned potential PET-MAD, and partly relaxed in r²SCAN with the channel's inner planes held. The barriers use this stack's line-up, HSE06 edges for the channel, and dielectric-dependent PBE0 edges for the vibrating glass. The channel is two mirrored halves, whose backs are capped with hydrogen and face each other across a gap.", "check_against_measurements": {"summary": "Barriers for holes were compared with 18 photoemission values from three groups, mostly of simple oxides on GaN. A change of insulator within one group's values was 0.63 eV off, against 1.03 eV for predicting no change, but among the metal oxides alone it was hardly better than predicting no change. Barriers for electrons failed the same check (1.6 eV off, no better than no change), and oxynitrides, the interface's own dipole and the other properties are unchecked.", "properties": {"barrier for holes": {"bar": "missed, with an error in a change of 0.63 eV, where 0.5 was allowed and predicting no change gives 1.03", "least_change_taken_as_resolved": "0.65 eV"}}, "failed": {"barrier for electrons": "an error in a change of 1.63 eV, against a bar of 0.50 and 1.60 for predicting no change"}}, "known_limit": "Against 12 measured cases on GaN and SiC, ten of this method's conduction edges were within about 0.8 eV, as often high as low. MgO's was about 3 eV too low, and that of an oxide of Al and Ti 1.5 eV too high. So a change in the barrier for electrons between insulators was no better than predicting none.", "caveats": ["By our own rule, a cell is partly crystallised if its cations' strongest Bragg peak is over half a perfect crystal's. Glassy ones have 0.15 to 0.4 of it, and some lie between.", "The hybrid's gaps of these glasses can miss those of real films by about 2 eV either way. Silica's is 9.9 eV against a measured 8.9 (Afanas'ev and Stesmans, 2000), and MgO's barriers on GaN are 2.3 eV for holes and 0.1 for electrons, against a measured 1.2 and 2.8 (Supardan and colleagues, 2019)."], "against_photoemission": "This very pair wasn't compared. In the check's ZnO on GaN, the barrier for holes is 0.71 eV below one group's measured value. Nitrogen moves the valence edge, and this design may miss by another amount.", "quench_ps": 14.4, "partly_crystallised": false, "strongest_bragg_peak_of_the_cations": 0.207, "barriers_ev": {"electrons": 0.295, "holes": -0.11}, "r2scan_gap_at_one_k_point_ev": 1.168, "largest_force_left_ev_angstrom": 0.095, "structure_from_learned_potential": {"lattice_angstrom": [[9.567, 5.524, 0.0], [-9.567, 5.524, 0.0], [0.0, 0.0, 49.617]], "sites_fractional": [["Ga", 0.9979, 0.499, 0.5665], ["Ga", 0.163, 0.8314, 0.5661], ["Ga", 0.9942, 0.9998, 0.5654], ["Ga", 0.1629, 0.3346, 0.5641], ["Ga", 0.3329, 0.6673, 0.5645], ["Ga", 0.3245, 0.1586, 0.5648], ["Ga", 0.4956, 0.5006, 0.564], ["Ga", 0.6717, 0.8333, 0.5675], ["Ga", 0.4943, 0.9968, 0.5661], ["Ga", 0.6652, 0.333, 0.5583], ["Ga", 0.827, 0.6608, 0.5664], ["Ga", 0.8367, 0.1707, 0.5663], ["N", 0.1642, 0.6649, 0.553], ["N", 0.3295, 0.9955, 0.5518], ["N", 0.1607, 0.1657, 0.5521], ["N", 0.3308, 0.4995, 0.5513], ["N", 0.5031, 0.8333, 0.5534], ["N", 0.4965, 0.3322, 0.5527], ["N", 0.6638, 0.6651, 0.5527], ["N", 0.8295, 0.0016, 0.5526], ["N", 0.6647, 0.1645, 0.5534], ["N", 0.8334, 0.4994, 0.5516], ["N", 0.9937, 0.8307, 0.5538], ["N", 0.998, 0.3356, 0.5515], ["Ga", 0.1664, 0.6665, 0.5134], ["Ga", 0.3328, 0.9988, 0.513], ["Ga", 0.1653, 0.1664, 0.513], ["Ga", 0.3325, 0.5, 0.5124], ["Ga", 0.5011, 0.8332, 0.5137], ["Ga", 0.4978, 0.3332, 0.5122], ["Ga", 0.6668, 0.6673, 0.5133], ["Ga", 0.8326, 1.0, 0.5134], ["Ga", 0.6667, 0.1641, 0.5127], ["Ga", 0.8358, 0.502, 0.5122], ["Ga", 0.9995, 0.8333, 0.5137], ["Ga", 0.9997, 0.3338, 0.5128], ["N", 0.0, 0.5, 0.5002], ["N", 0.1667, 0.8333, 0.5002], ["N", 0.0, 0.0, 0.5002], ["N", 0.1667, 0.3333, 0.5002], ["N", 0.3333, 0.6667, 0.5002], ["N", 0.3333, 0.1667, 0.5002], ["N", 0.5, 0.5, 0.5002], ["N", 0.6667, 0.8333, 0.5002], ["N", 0.5, 0.0, 0.5002], ["N", 0.6667, 0.3333, 0.5002], ["N", 0.8333, 0.6667, 0.5002], ["N", 0.8333, 0.1667, 0.5002], ["Ga", 0.0, 0.5, 0.4608], ["Ga", 0.1667, 0.8333, 0.4608], ["Ga", 0.0, 0.0, 0.4608], ["Ga", 0.1667, 0.3333, 0.4608], ["Ga", 0.3333, 0.6667, 0.4608], ["Ga", 0.3333, 0.1667, 0.4608], ["Ga", 0.5, 0.5, 0.4608], ["Ga", 0.6667, 0.8333, 0.4608], ["Ga", 0.5, 0.0, 0.4608], ["Ga", 0.6667, 0.3333, 0.4608], ["Ga", 0.8333, 0.6667, 0.4608], ["Ga", 0.8333, 0.1667, 0.4608], ["N", 0.1667, 0.6667, 0.4479], ["N", 0.3333, 1.0, 0.4479], ["N", 0.1667, 0.1667, 0.4479], ["N", 0.3333, 0.5, 0.4479], ["N", 0.5, 0.8333, 0.4479], ["N", 0.5, 0.3333, 0.4479], ["N", 0.6667, 0.6667, 0.4479], ["N", 0.8333, 1.0, 0.4479], ["N", 0.6667, 0.1667, 0.4479], ["N", 0.8333, 0.5, 0.4479], ["N", 0.0, 0.8333, 0.4479], ["N", 1.0, 0.3333, 0.4479], ["Ga", 0.1667, 0.6667, 0.4085], ["Ga", 0.3333, 1.0, 0.4085], ["Ga", 0.1667, 0.1667, 0.4085], ["Ga", 0.3333, 0.5, 0.4085], ["Ga", 0.5, 0.8333, 0.4085], ["Ga", 0.5, 0.3333, 0.4085], ["Ga", 0.6667, 0.6667, 0.4085], ["Ga", 0.8333, 1.0, 0.4085], ["Ga", 0.6667, 0.1667, 0.4085], ["Ga", 0.8333, 0.5, 0.4085], ["Ga", 0.0, 0.8333, 0.4085], ["Ga", 1.0, 0.3333, 0.4085], ["N", 0.0, 0.5, 0.3956], ["N", 0.1667, 0.8333, 0.3956], ["N", 0.0, 0.0, 0.3956], ["N", 0.1667, 0.3333, 0.3956], ["N", 0.3333, 0.6667, 0.3956], ["N", 0.3333, 0.1667, 0.3956], ["N", 0.5, 0.5, 0.3956], ["N", 0.6667, 0.8333, 0.3956], ["N", 0.5, 0.0, 0.3956], ["N", 0.6667, 0.3333, 0.3956], ["N", 0.8333, 0.6667, 0.3956], ["N", 0.8333, 0.1667, 0.3956], ["Ga", 0.0, 0.5, 0.3561], ["Ga", 0.1667, 0.8333, 0.3561], ["Ga", 0.0, 0.0, 0.3561], ["Ga", 0.1667, 0.3333, 0.3561], ["Ga", 0.3333, 0.6667, 0.3561], ["Ga", 0.3333, 0.1667, 0.3561], ["Ga", 0.5, 0.5, 0.3561], ["Ga", 0.6667, 0.8333, 0.3561], ["Ga", 0.5, 0.0, 0.3561], ["Ga", 0.6667, 0.3333, 0.3561], ["Ga", 0.8333, 0.6667, 0.3561], ["Ga", 0.8333, 0.1667, 0.3561], ["N", 0.1667, 0.6667, 0.3432], ["N", 0.3333, 1.0, 0.3432], ["N", 0.1667, 0.1667, 0.3432], ["N", 0.3333, 0.5, 0.3432], ["N", 0.5, 0.8333, 0.3432], ["N", 0.5, 0.3333, 0.3432], ["N", 0.6667, 0.6667, 0.3432], ["N", 0.8333, 1.0, 0.3432], ["N", 0.6667, 0.1667, 0.3432], ["N", 0.8333, 0.5, 0.3432], ["N", 0.0, 0.8333, 0.3432], ["N", 1.0, 0.3333, 0.3432], ["H", 0.3333, 1.0, 0.3226], ["H", 0.1667, 0.1667, 0.3226], ["H", 0.3333, 0.5, 0.3226], ["H", 0.5, 0.8333, 0.3226], ["H", 0.6667, 0.6667, 0.3226], ["H", 0.6667, 0.1667, 0.3226], ["H", 0.8333, 0.5, 0.3226], ["H", 0.0, 0.8333, 0.3226], ["H", 1.0, 0.3333, 0.3226], ["Ga", 0.0025, 0.4977, 0.0014], ["Ga", 0.1627, 0.8334, 0.9987], ["Ga", 0.9981, 0.9981, 0.0012], ["Ga", 0.1701, 0.3347, 0.0021], ["Ga", 0.3359, 0.6677, 0.0012], ["Ga", 0.3329, 0.1657, 0.9952], ["Ga", 0.5002, 0.4999, 0.0029], ["Ga", 0.6682, 0.8357, 0.0015], ["Ga", 0.4998, 0.0006, 0.0007], ["Ga", 0.6713, 0.3365, 0.0002], ["Ga", 0.8291, 0.6618, 0.9999], ["Ga", 0.8357, 0.1667, 0.0004], ["N", 0.1678, 0.6675, 0.0129], ["N", 0.3312, 0.0005, 0.012], ["N", 0.1681, 0.1649, 0.0115], ["N", 0.3343, 0.5012, 0.0147], ["N", 0.5013, 0.8344, 0.0133], ["N", 0.4998, 0.3307, 0.0121], ["N", 0.6677, 0.6686, 0.0132], ["N", 0.834, 0.0013, 0.0138], ["N", 0.67, 0.1684, 0.0125], ["N", 0.8365, 0.5007, 0.0131], ["N", 0.9951, 0.8303, 0.0128], ["N", 0.0008, 0.3309, 0.0133], ["Ga", 0.167, 0.6675, 0.0523], ["Ga", 0.3326, 0.0004, 0.0515], ["Ga", 0.168, 0.1661, 0.0519], ["Ga", 0.3334, 0.5006, 0.0534], ["Ga", 0.5, 0.8336, 0.0527], ["Ga", 0.4992, 0.3314, 0.0519], ["Ga", 0.6675, 0.6673, 0.0528], ["Ga", 0.8338, 0.0005, 0.053], ["Ga", 0.6672, 0.1669, 0.0523], ["Ga", 0.8336, 0.5002, 0.0526], ["Ga", 0.9997, 0.8326, 0.0522], ["Ga", 0.9999, 0.3329, 0.0528], ["N", 0.0, 0.5, 0.0652], ["N", 0.1667, 0.8333, 0.0652], ["N", 0.0, 0.0, 0.0652], ["N", 0.1667, 0.3333, 0.0652], ["N", 0.3333, 0.6667, 0.0652], ["N", 0.3333, 0.1667, 0.0652], ["N", 0.5, 0.5, 0.0652], ["N", 0.6667, 0.8333, 0.0652], ["N", 0.5, 0.0, 0.0652], ["N", 0.6667, 0.3333, 0.0652], ["N", 0.8333, 0.6667, 0.0652], ["N", 0.8333, 0.1667, 0.0652], ["Ga", 0.0, 0.5, 0.1047], ["Ga", 0.1667, 0.8333, 0.1047], ["Ga", 0.0, 0.0, 0.1047], ["Ga", 0.1667, 0.3333, 0.1047], ["Ga", 0.3333, 0.6667, 0.1047], ["Ga", 0.3333, 0.1667, 0.1047], ["Ga", 0.5, 0.5, 0.1047], ["Ga", 0.6667, 0.8333, 0.1047], ["Ga", 0.5, 0.0, 0.1047], ["Ga", 0.6667, 0.3333, 0.1047], ["Ga", 0.8333, 0.6667, 0.1047], ["Ga", 0.8333, 0.1667, 0.1047], ["N", 0.1667, 0.6667, 0.1176], ["N", 0.3333, 1.0, 0.1176], ["N", 0.1667, 0.1667, 0.1176], ["N", 0.3333, 0.5, 0.1176], ["N", 0.5, 0.8333, 0.1176], ["N", 0.5, 0.3333, 0.1176], ["N", 0.6667, 0.6667, 0.1176], ["N", 0.8333, 1.0, 0.1176], ["N", 0.6667, 0.1667, 0.1176], ["N", 0.8333, 0.5, 0.1176], ["N", 0.0, 0.8333, 0.1176], ["N", 1.0, 0.3333, 0.1176], ["Ga", 0.1667, 0.6667, 0.157], ["Ga", 0.3333, 1.0, 0.157], ["Ga", 0.1667, 0.1667, 0.157], ["Ga", 0.3333, 0.5, 0.157], ["Ga", 0.5, 0.8333, 0.157], ["Ga", 0.5, 0.3333, 0.157], ["Ga", 0.6667, 0.6667, 0.157], ["Ga", 0.8333, 1.0, 0.157], ["Ga", 0.6667, 0.1667, 0.157], ["Ga", 0.8333, 0.5, 0.157], ["Ga", 0.0, 0.8333, 0.157], ["Ga", 1.0, 0.3333, 0.157], ["N", 0.0, 0.5, 0.1699], ["N", 0.1667, 0.8333, 0.1699], ["N", 0.0, 0.0, 0.1699], ["N", 0.1667, 0.3333, 0.1699], ["N", 0.3333, 0.6667, 0.1699], ["N", 0.3333, 0.1667, 0.1699], ["N", 0.5, 0.5, 0.1699], ["N", 0.6667, 0.8333, 0.1699], ["N", 0.5, 0.0, 0.1699], ["N", 0.6667, 0.3333, 0.1699], ["N", 0.8333, 0.6667, 0.1699], ["N", 0.8333, 0.1667, 0.1699], ["Ga", 0.0, 0.5, 0.2094], ["Ga", 0.1667, 0.8333, 0.2094], ["Ga", 0.0, 0.0, 0.2094], ["Ga", 0.1667, 0.3333, 0.2094], ["Ga", 0.3333, 0.6667, 0.2094], ["Ga", 0.3333, 0.1667, 0.2094], ["Ga", 0.5, 0.5, 0.2094], ["Ga", 0.6667, 0.8333, 0.2094], ["Ga", 0.5, 0.0, 0.2094], ["Ga", 0.6667, 0.3333, 0.2094], ["Ga", 0.8333, 0.6667, 0.2094], ["Ga", 0.8333, 0.1667, 0.2094], ["N", 0.1667, 0.6667, 0.2223], ["N", 0.3333, 1.0, 0.2223], ["N", 0.1667, 0.1667, 0.2223], ["N", 0.3333, 0.5, 0.2223], ["N", 0.5, 0.8333, 0.2223], ["N", 0.5, 0.3333, 0.2223], ["N", 0.6667, 0.6667, 0.2223], ["N", 0.8333, 1.0, 0.2223], ["N", 0.6667, 0.1667, 0.2223], ["N", 0.8333, 0.5, 0.2223], ["N", 0.0, 0.8333, 0.2223], ["N", 1.0, 0.3333, 0.2223], ["H", 0.3333, 1.0, 0.2428], ["H", 0.1667, 0.1667, 0.2428], ["H", 0.3333, 0.5, 0.2428], ["H", 0.5, 0.8333, 0.2428], ["H", 0.6667, 0.6667, 0.2428], ["H", 0.6667, 0.1667, 0.2428], ["H", 0.8333, 0.5, 0.2428], ["H", 0.0, 0.8333, 0.2428], ["H", 1.0, 0.3333, 0.2428], ["N", 0.7714, 0.2612, 0.743], ["Zn", 0.3731, 0.5195, 0.8259], ["N", 0.852, 0.6276, 0.7037], ["N", 0.7657, 0.2475, 0.8973], ["O", 0.8729, 0.2081, 0.6026], ["O", 0.8459, 0.1857, 0.7897], ["Zn", 0.6236, 0.6511, 0.7735], ["O", 0.2448, 0.4363, 0.7128], ["Zn", 0.0687, 0.2379, 0.8151], ["Zn", 0.0401, 0.1986, 0.665], ["O", 0.6985, 0.2939, 0.8101], ["Zn", 0.0306, 0.336, 0.9429], ["Si", 0.9297, 0.3994, 0.893], ["Zn", 0.4962, 0.2226, 0.8349], ["N", 0.927, 0.4198, 0.8586], ["Si", 0.3744, 0.8632, 0.892], ["Zn", 0.326, 0.6232, 0.7236], ["Si", 0.1365, 0.2867, 0.7273], ["Zn", 0.9481, 0.9767, 0.8395], ["Zn", 0.1624, 0.1745, 0.6165], ["N", 0.2206, 0.2004, 0.7373], ["Zn", 0.2456, 0.7845, 0.6778], ["Si", 0.9356, 0.5743, 0.6824], ["O", 0.4431, 0.7365, 0.8292], ["N", 0.9809, 0.484, 0.6053], ["Zn", 0.9084, 0.0073, 0.713], ["O", 0.0546, 0.6962, 0.6619], ["Si", 0.6883, 0.9832, 0.6684], ["O", 0.1948, 0.7995, 0.716], ["Zn", 0.254, 0.9794, 0.94], ["Si", 0.8674, 0.1924, 0.7559], ["O", 0.9938, 0.9139, 0.6973], ["Zn", 0.8123, 0.4746, 0.8384], ["Zn", 0.4967, 0.839, 0.9485], ["O", 0.4593, 0.4867, 0.6023], ["N", 0.2481, 0.892, 0.9037], ["O", 0.6254, 0.615, 0.6613], ["Si", 0.7011, 0.1481, 0.8057], ["O", 0.6961, 0.0734, 0.8339], ["Zn", 0.1666, 0.4783, 0.6742], ["N", 0.4496, 0.2234, 0.8705], ["N", 0.3946, 0.2009, 0.8029], ["O", 0.0158, 0.2025, 0.7037], ["O", 0.16, 0.1388, 0.6539], ["O", 0.8197, 0.9907, 0.9185], ["O", 0.9573, 0.9718, 0.9632], ["Zn", 0.1011, 0.4575, 0.7808], ["N", 0.1645, 0.3601, 0.603], ["Zn", 0.6681, 0.5257, 0.7239], ["O", 0.9856, 0.1629, 0.855], ["O", 0.1404, 0.9712, 0.8469], ["Si", 0.5003, 0.4022, 0.875], ["O", 0.6816, 0.8384, 0.7906], ["O", 0.5394, 0.5503, 0.8073], ["N", 0.0265, 0.0567, 0.8033], ["O", 0.1887, 0.7128, 0.8345], ["Zn", 0.1481, 0.0269, 0.7545], ["O", 0.5677, 0.0368, 0.7876], ["N", 0.692, 0.8284, 0.6062], ["O", 0.444, 0.0321, 0.714], ["Zn", 0.4209, 0.076, 0.7823], ["O", 0.8948, 0.8377, 0.6427], ["O", 0.8211, 0.4598, 0.6617], ["Zn", 0.6128, 0.2781, 0.8953], ["Zn", 0.0569, 0.7401, 0.9023], ["Zn", 0.4553, 0.2977, 0.6157], ["O", 0.8016, 0.6323, 0.9619], ["O", 0.0087, 0.4834, 0.9635], ["Si", 0.8465, 0.9281, 0.6241], ["O", 0.9802, 0.8419, 0.7595], ["Zn", 0.6142, 0.4246, 0.6697], ["Zn", 0.0637, 0.6648, 0.6231], ["O", 0.9808, 0.5336, 0.7685], ["Zn", 0.9633, 0.8087, 0.9476], ["Zn", 0.0758, 0.2103, 0.8893], ["N", 0.3422, 0.6611, 0.9616], ["O", 0.8299, 0.0328, 0.7472], ["O", 0.3888, 0.455, 0.8656], ["N", 0.3444, 0.1633, 0.9565], ["N", 0.0625, 0.371, 0.9039], ["O", 0.1907, 0.1501, 0.9037], ["Zn", 0.6667, 0.647, 0.6224], ["Zn", 0.7964, 0.4511, 0.6194], ["N", 0.3057, 0.1434, 0.6019], ["O", 0.8711, 0.1553, 0.9621], ["N", 0.8832, 0.6506, 0.8189], ["Zn", 0.8544, 0.4927, 0.9461], ["Si", 0.3406, 0.7659, 0.8472], ["N", 0.0123, 0.344, 0.6502], ["N", 0.7684, 0.8312, 0.8531], ["Zn", 0.4761, 0.6588, 0.666], ["Si", 0.0062, 0.3468, 0.6158], ["O", 0.1988, 0.3723, 0.9649], ["Zn", 0.5942, 0.8183, 0.7233], ["Zn", 0.0051, 0.7817, 0.723], ["Zn", 0.3204, 0.9905, 0.6182], ["N", 0.5473, 0.4064, 0.9091], ["N", 0.5622, 0.3416, 0.7049], ["N", 0.0418, 0.3168, 0.7516], ["Zn", 0.4774, 0.0609, 0.6727], ["O", 0.3513, 0.4815, 0.9223], ["Si", 0.3399, 0.8982, 0.7322], ["Zn", 0.2639, 0.4938, 0.8904], ["Zn", 0.3495, 0.2808, 0.9252], ["O", 0.2872, 0.9504, 0.7586], ["O", 0.5444, 0.8597, 0.6551], ["N", 0.6723, 0.1241, 0.6771], ["N", 0.424, 0.8027, 0.7416], ["Si", 0.3434, 0.5108, 0.9533], ["N", 0.1316, 0.812, 0.9609], ["O", 0.6412, 0.4786, 0.8555], ["O", 0.4812, 0.9813, 0.6029], ["Zn", 0.7172, 0.6566, 0.8337], ["Zn", 0.6373, 0.2137, 0.7142], ["Si", 0.323, 0.5004, 0.6141], ["Zn", 0.768, 0.3898, 0.7703], ["Zn", 0.8371, 0.2077, 0.858], ["Zn", 0.086, 0.4992, 0.8369], ["O", 0.0182, 0.5049, 0.6977], ["Zn", 0.5236, 0.178, 0.9528], ["Zn", 0.6287, 0.5227, 0.9397], ["O", 0.9759, 0.0195, 0.6029], ["O", 0.5141, 0.007, 0.9635], ["N", 0.1786, 0.437, 0.8137], ["Zn", 0.1746, 0.6699, 0.9539], ["O", 0.6841, 0.8729, 0.9635], ["O", 0.9414, 0.5356, 0.9099], ["O", 0.9149, 0.7831, 0.9104], ["Zn", 0.8801, 0.9441, 0.7786], ["Zn", 0.9432, 0.68, 0.7821], ["O", 0.3232, 0.6672, 0.6849], ["Zn", 0.3838, 0.2601, 0.7183], ["O", 0.3274, 0.5002, 0.6462], ["Zn", 0.7006, 0.0645, 0.9078], ["Zn", 0.8196, 0.8421, 0.889], ["Zn", 0.813, 0.7506, 0.6785], ["O", 0.8216, 0.0256, 0.6474], ["Zn", 0.9593, 0.4327, 0.7323], ["Zn", 0.5087, 0.3814, 0.7889], ["O", 0.4856, 0.5169, 0.9657], ["Zn", 0.8281, 0.2848, 0.6634], ["O", 0.72, 0.9062, 0.6941], ["O", 0.6861, 0.3449, 0.9625], ["O", 0.2969, 0.9591, 0.6583], ["O", 0.3507, 0.6525, 0.6024], ["Zn", 0.5295, 0.85, 0.6158], ["Zn", 0.0531, 0.7848, 0.8347], ["Si", 0.8343, 0.998, 0.9512], ["O", 0.1606, 0.8257, 0.6029], ["O", 0.612, 0.352, 0.6338], ["O", 0.315, 0.6959, 0.8793], ["O", 0.417, 0.9238, 0.8604], ["Zn", 0.2614, 0.0599, 0.8792], ["O", 0.5119, 0.9066, 0.9104], ["O", 0.6682, 0.4882, 0.7654], ["Zn", 0.1047, 0.9538, 0.6643], ["Zn", 0.6493, 0.8691, 0.8312], ["Zn", 0.2058, 0.0908, 0.8129], ["O", 0.7857, 0.6035, 0.6015], ["O", 0.6019, 0.6591, 0.7355], ["Zn", 0.5389, 0.8601, 0.7735]]}, "structure_after_r2scan": {"lattice_angstrom": [[9.567, 5.524, 0.0], [-9.567, 5.524, 0.0], [0.0, 0.0, 49.617]], "sites_fractional": [["Ga", 0.9981, 0.4989, 0.5668], ["Ga", 0.1637, 0.8311, 0.5667], ["Ga", 0.9943, 0.9996, 0.5659], ["Ga", 0.1634, 0.3349, 0.5645], ["Ga", 0.3334, 0.6672, 0.5648], ["Ga", 0.3256, 0.159, 0.5655], ["Ga", 0.4964, 0.5007, 0.5646], ["Ga", 0.6711, 0.8337, 0.5675], ["Ga", 0.4944, 0.9966, 0.5666], ["Ga", 0.6664, 0.3347, 0.5594], ["Ga", 0.8251, 0.6587, 0.5665], ["Ga", 0.8375, 0.171, 0.5666], ["N", 0.165, 0.6651, 0.5531], ["N", 0.3297, 0.9957, 0.552], ["N", 0.1611, 0.1655, 0.5524], ["N", 0.3315, 0.4998, 0.5514], ["N", 0.5026, 0.8334, 0.5533], ["N", 0.4969, 0.3324, 0.5527], ["N", 0.6634, 0.6652, 0.5525], ["N", 0.8306, 0.0023, 0.5527], ["N", 0.6653, 0.1652, 0.5537], ["N", 0.8347, 0.4996, 0.5515], ["N", 0.9935, 0.8301, 0.5542], ["N", 0.9987, 0.3358, 0.5516], ["Ga", 0.1665, 0.6665, 0.5137], ["Ga", 0.3327, 0.9988, 0.5133], ["Ga", 0.1653, 0.1664, 0.5133], ["Ga", 0.3327, 0.5001, 0.5127], ["Ga", 0.501, 0.8332, 0.5139], ["Ga", 0.4981, 0.3333, 0.5127], ["Ga", 0.6666, 0.6673, 0.5135], ["Ga", 0.8328, 0.0002, 0.5136], ["Ga", 0.6667, 0.1645, 0.5132], ["Ga", 0.8356, 0.5018, 0.5124], ["Ga", 0.9994, 0.8332, 0.5141], ["Ga", 0.9999, 0.334, 0.5131], ["N", 0.0, 0.5, 0.5002], ["N", 0.1667, 0.8333, 0.5002], ["N", 0.0, 0.0, 0.5002], ["N", 0.1667, 0.3333, 0.5002], ["N", 0.3333, 0.6667, 0.5002], ["N", 0.3333, 0.1667, 0.5002], ["N", 0.5, 0.5, 0.5002], ["N", 0.6667, 0.8333, 0.5002], ["N", 0.5, 0.0, 0.5002], ["N", 0.6667, 0.3333, 0.5002], ["N", 0.8333, 0.6667, 0.5002], ["N", 0.8333, 0.1667, 0.5002], ["Ga", 0.0, 0.5, 0.4608], ["Ga", 0.1667, 0.8333, 0.4608], ["Ga", 0.0, 0.0, 0.4608], ["Ga", 0.1667, 0.3333, 0.4608], ["Ga", 0.3333, 0.6667, 0.4608], ["Ga", 0.3333, 0.1667, 0.4608], ["Ga", 0.5, 0.5, 0.4608], ["Ga", 0.6667, 0.8333, 0.4608], ["Ga", 0.5, 0.0, 0.4608], ["Ga", 0.6667, 0.3333, 0.4608], ["Ga", 0.8333, 0.6667, 0.4608], ["Ga", 0.8333, 0.1667, 0.4608], ["N", 0.1667, 0.6667, 0.4479], ["N", 0.3333, 1.0, 0.4479], ["N", 0.1667, 0.1667, 0.4479], ["N", 0.3333, 0.5, 0.4479], ["N", 0.5, 0.8333, 0.4479], ["N", 0.5, 0.3333, 0.4479], ["N", 0.6667, 0.6667, 0.4479], ["N", 0.8333, 1.0, 0.4479], ["N", 0.6667, 0.1667, 0.4479], ["N", 0.8333, 0.5, 0.4479], ["N", 0.0, 0.8333, 0.4479], ["N", 1.0, 0.3333, 0.4479], ["Ga", 0.1667, 0.6667, 0.4085], ["Ga", 0.3333, 1.0, 0.4085], ["Ga", 0.1667, 0.1667, 0.4085], ["Ga", 0.3333, 0.5, 0.4085], ["Ga", 0.5, 0.8333, 0.4085], ["Ga", 0.5, 0.3333, 0.4085], ["Ga", 0.6667, 0.6667, 0.4085], ["Ga", 0.8333, 1.0, 0.4085], ["Ga", 0.6667, 0.1667, 0.4085], ["Ga", 0.8333, 0.5, 0.4085], ["Ga", 0.0, 0.8333, 0.4085], ["Ga", 1.0, 0.3333, 0.4085], ["N", 0.0, 0.5, 0.3956], ["N", 0.1667, 0.8333, 0.3956], ["N", 0.0, 0.0, 0.3956], ["N", 0.1667, 0.3333, 0.3956], ["N", 0.3333, 0.6667, 0.3956], ["N", 0.3333, 0.1667, 0.3956], ["N", 0.5, 0.5, 0.3956], ["N", 0.6667, 0.8333, 0.3956], ["N", 0.5, 0.0, 0.3956], ["N", 0.6667, 0.3333, 0.3956], ["N", 0.8333, 0.6667, 0.3956], ["N", 0.8333, 0.1667, 0.3956], ["Ga", 0.0, 0.5, 0.3561], ["Ga", 0.1667, 0.8333, 0.3561], ["Ga", 0.0, 0.0, 0.3561], ["Ga", 0.1667, 0.3333, 0.3561], ["Ga", 0.3333, 0.6667, 0.3561], ["Ga", 0.3333, 0.1667, 0.3561], ["Ga", 0.5, 0.5, 0.3561], ["Ga", 0.6667, 0.8333, 0.3561], ["Ga", 0.5, 0.0, 0.3561], ["Ga", 0.6667, 0.3333, 0.3561], ["Ga", 0.8333, 0.6667, 0.3561], ["Ga", 0.8333, 0.1667, 0.3561], ["N", 0.1667, 0.6667, 0.3432], ["N", 0.3333, 1.0, 0.3432], ["N", 0.1667, 0.1667, 0.3432], ["N", 0.3333, 0.5, 0.3432], ["N", 0.5, 0.8333, 0.3432], ["N", 0.5, 0.3333, 0.3432], ["N", 0.6667, 0.6667, 0.3432], ["N", 0.8333, 1.0, 0.3432], ["N", 0.6667, 0.1667, 0.3432], ["N", 0.8333, 0.5, 0.3432], ["N", 0.0, 0.8333, 0.3432], ["N", 1.0, 0.3333, 0.3432], ["H", 0.3333, 1.0, 0.3226], ["H", 0.1667, 0.1667, 0.3226], ["H", 0.3333, 0.5, 0.3226], ["H", 0.5, 0.8333, 0.3226], ["H", 0.6667, 0.6667, 0.3226], ["H", 0.6667, 0.1667, 0.3226], ["H", 0.8333, 0.5, 0.3226], ["H", 0.0, 0.8333, 0.3226], ["H", 1.0, 0.3333, 0.3226], ["Ga", 0.0036, 0.4981, 0.0008], ["Ga", 0.1642, 0.8338, 0.9985], ["Ga", 0.9995, 0.9983, 0.001], ["Ga", 0.1716, 0.3355, 0.0018], ["Ga", 0.3371, 0.6684, 0.0007], ["Ga", 0.3359, 0.1662, 0.995], ["Ga", 0.5018, 0.5008, 0.0027], ["Ga", 0.6695, 0.8363, 0.0012], ["Ga", 0.5011, 0.0013, 0.0003], ["Ga", 0.6731, 0.3376, 1.0], ["Ga", 0.8308, 0.6623, 0.9993], ["Ga", 0.8373, 0.1671, 0.0], ["N", 0.1691, 0.6676, 0.0128], ["N", 0.3327, 0.0006, 0.0121], ["N", 0.1696, 0.1656, 0.0115], ["N", 0.3357, 0.5022, 0.0146], ["N", 0.5027, 0.835, 0.0132], ["N", 0.5019, 0.3322, 0.0122], ["N", 0.6695, 0.6695, 0.0131], ["N", 0.8354, 0.0018, 0.0139], ["N", 0.6717, 0.169, 0.0125], ["N", 0.8384, 0.5018, 0.0131], ["N", 0.9964, 0.8307, 0.0128], ["N", 0.0023, 0.3315, 0.0133], ["Ga", 0.1671, 0.6675, 0.0521], ["Ga", 0.3327, 0.0004, 0.0514], ["Ga", 0.1681, 0.1662, 0.0516], ["Ga", 0.3335, 0.5008, 0.0532], ["Ga", 0.5001, 0.8337, 0.0525], ["Ga", 0.4994, 0.3316, 0.0518], ["Ga", 0.6678, 0.6676, 0.0525], ["Ga", 0.8338, 0.0006, 0.0528], ["Ga", 0.6674, 0.167, 0.052], ["Ga", 0.8339, 0.5004, 0.0524], ["Ga", 0.9996, 0.8325, 0.0521], ["Ga", 1.0, 0.333, 0.0526], ["N", 0.0, 0.5, 0.0652], ["N", 0.1667, 0.8333, 0.0652], ["N", 0.0, 0.0, 0.0652], ["N", 0.1667, 0.3333, 0.0652], ["N", 0.3333, 0.6667, 0.0652], ["N", 0.3333, 0.1667, 0.0652], ["N", 0.5, 0.5, 0.0652], ["N", 0.6667, 0.8333, 0.0652], ["N", 0.5, 0.0, 0.0652], ["N", 0.6667, 0.3333, 0.0652], ["N", 0.8333, 0.6667, 0.0652], ["N", 0.8333, 0.1667, 0.0652], ["Ga", 0.0, 0.5, 0.1047], ["Ga", 0.1667, 0.8333, 0.1047], ["Ga", 0.0, 0.0, 0.1047], ["Ga", 0.1667, 0.3333, 0.1047], ["Ga", 0.3333, 0.6667, 0.1047], ["Ga", 0.3333, 0.1667, 0.1047], ["Ga", 0.5, 0.5, 0.1047], ["Ga", 0.6667, 0.8333, 0.1047], ["Ga", 0.5, 0.0, 0.1047], ["Ga", 0.6667, 0.3333, 0.1047], ["Ga", 0.8333, 0.6667, 0.1047], ["Ga", 0.8333, 0.1667, 0.1047], ["N", 0.1667, 0.6667, 0.1176], ["N", 0.3333, 1.0, 0.1176], ["N", 0.1667, 0.1667, 0.1176], ["N", 0.3333, 0.5, 0.1176], ["N", 0.5, 0.8333, 0.1176], ["N", 0.5, 0.3333, 0.1176], ["N", 0.6667, 0.6667, 0.1176], ["N", 0.8333, 1.0, 0.1176], ["N", 0.6667, 0.1667, 0.1176], ["N", 0.8333, 0.5, 0.1176], ["N", 0.0, 0.8333, 0.1176], ["N", 1.0, 0.3333, 0.1176], ["Ga", 0.1667, 0.6667, 0.157], ["Ga", 0.3333, 1.0, 0.157], ["Ga", 0.1667, 0.1667, 0.157], ["Ga", 0.3333, 0.5, 0.157], ["Ga", 0.5, 0.8333, 0.157], ["Ga", 0.5, 0.3333, 0.157], ["Ga", 0.6667, 0.6667, 0.157], ["Ga", 0.8333, 1.0, 0.157], ["Ga", 0.6667, 0.1667, 0.157], ["Ga", 0.8333, 0.5, 0.157], ["Ga", 0.0, 0.8333, 0.157], ["Ga", 1.0, 0.3333, 0.157], ["N", 0.0, 0.5, 0.1699], ["N", 0.1667, 0.8333, 0.1699], ["N", 0.0, 0.0, 0.1699], ["N", 0.1667, 0.3333, 0.1699], ["N", 0.3333, 0.6667, 0.1699], ["N", 0.3333, 0.1667, 0.1699], ["N", 0.5, 0.5, 0.1699], ["N", 0.6667, 0.8333, 0.1699], ["N", 0.5, 0.0, 0.1699], ["N", 0.6667, 0.3333, 0.1699], ["N", 0.8333, 0.6667, 0.1699], ["N", 0.8333, 0.1667, 0.1699], ["Ga", 0.0, 0.5, 0.2094], ["Ga", 0.1667, 0.8333, 0.2094], ["Ga", 0.0, 0.0, 0.2094], ["Ga", 0.1667, 0.3333, 0.2094], ["Ga", 0.3333, 0.6667, 0.2094], ["Ga", 0.3333, 0.1667, 0.2094], ["Ga", 0.5, 0.5, 0.2094], ["Ga", 0.6667, 0.8333, 0.2094], ["Ga", 0.5, 0.0, 0.2094], ["Ga", 0.6667, 0.3333, 0.2094], ["Ga", 0.8333, 0.6667, 0.2094], ["Ga", 0.8333, 0.1667, 0.2094], ["N", 0.1667, 0.6667, 0.2223], ["N", 0.3333, 1.0, 0.2223], ["N", 0.1667, 0.1667, 0.2223], ["N", 0.3333, 0.5, 0.2223], ["N", 0.5, 0.8333, 0.2223], ["N", 0.5, 0.3333, 0.2223], ["N", 0.6667, 0.6667, 0.2223], ["N", 0.8333, 1.0, 0.2223], ["N", 0.6667, 0.1667, 0.2223], ["N", 0.8333, 0.5, 0.2223], ["N", 0.0, 0.8333, 0.2223], ["N", 1.0, 0.3333, 0.2223], ["H", 0.3333, 1.0, 0.2428], ["H", 0.1667, 0.1667, 0.2428], ["H", 0.3333, 0.5, 0.2428], ["H", 0.5, 0.8333, 0.2428], ["H", 0.6667, 0.6667, 0.2428], ["H", 0.6667, 0.1667, 0.2428], ["H", 0.8333, 0.5, 0.2428], ["H", 0.0, 0.8333, 0.2428], ["H", 1.0, 0.3333, 0.2428], ["N", 0.7777, 0.2597, 0.745], ["Zn", 0.3827, 0.5187, 0.8257], ["N", 0.8611, 0.6332, 0.704], ["N", 0.7729, 0.2525, 0.901], ["O", 0.8746, 0.2078, 0.6027], ["O", 0.8542, 0.1796, 0.7909], ["Zn", 0.6289, 0.6504, 0.7733], ["O", 0.2512, 0.437, 0.7136], ["Zn", 0.0912, 0.2369, 0.8111], ["Zn", 0.0398, 0.198, 0.6653], ["O", 0.7097, 0.2916, 0.8116], ["Zn", 0.0338, 0.3341, 0.9424], ["Si", 0.9358, 0.3952, 0.8934], ["Zn", 0.5224, 0.2314, 0.8354], ["N", 0.9336, 0.4108, 0.8588], ["Si", 0.3823, 0.8608, 0.892], ["Zn", 0.337, 0.6236, 0.7245], ["Si", 0.1442, 0.2868, 0.728], ["Zn", 0.9604, 0.9736, 0.8373], ["Zn", 0.1633, 0.1748, 0.6169], ["N", 0.2236, 0.1957, 0.738], ["Zn", 0.2552, 0.7881, 0.6789], ["Si", 0.9427, 0.5761, 0.6829], ["O", 0.4505, 0.734, 0.8297], ["N", 0.9802, 0.4835, 0.6054], ["Zn", 0.9184, 0.0093, 0.7138], ["O", 0.0662, 0.6929, 0.6625], ["Si", 0.6953, 0.9834, 0.6693], ["O", 0.2011, 0.8036, 0.7167], ["Zn", 0.2595, 0.982, 0.9395], ["Si", 0.8747, 0.1907, 0.757], ["O", 0.0053, 0.9187, 0.697], ["Zn", 0.8232, 0.4723, 0.8389], ["Zn", 0.5, 0.8405, 0.9477], ["O", 0.4567, 0.4837, 0.6023], ["N", 0.2573, 0.8891, 0.9045], ["O", 0.6255, 0.6091, 0.6626], ["Si", 0.7095, 0.1445, 0.8067], ["O", 0.7059, 0.0709, 0.835], ["Zn", 0.1715, 0.4799, 0.6748], ["N", 0.4574, 0.2213, 0.8709], ["N", 0.4102, 0.2057, 0.8044], ["O", 0.0233, 0.2043, 0.7042], ["O", 0.1711, 0.1507, 0.6546], ["O", 0.8268, 0.9896, 0.9185], ["O", 0.9591, 0.9699, 0.9634], ["Zn", 0.1093, 0.4627, 0.781], ["N", 0.1649, 0.3603, 0.6032], ["Zn", 0.6772, 0.528, 0.7238], ["O", 0.007, 0.1593, 0.8534], ["O", 0.1475, 0.9649, 0.8479], ["Si", 0.5069, 0.4001, 0.875], ["O", 0.6867, 0.8372, 0.7909], ["O", 0.5493, 0.5519, 0.8074], ["N", 0.051, 0.0545, 0.8001], ["O", 0.194, 0.7061, 0.8352], ["Zn", 0.1475, 0.0372, 0.7617], ["O", 0.5744, 0.0353, 0.7891], ["N", 0.6908, 0.8303, 0.6057], ["O", 0.4477, 0.0362, 0.7162], ["Zn", 0.4301, 0.0792, 0.7826], ["O", 0.8746, 0.8198, 0.6408], ["O", 0.8257, 0.4641, 0.662], ["Zn", 0.6179, 0.2757, 0.8959], ["Zn", 0.0657, 0.7395, 0.9019], ["Zn", 0.4568, 0.3023, 0.6169], ["O", 0.8044, 0.6326, 0.9616], ["O", 0.0108, 0.4828, 0.9632], ["Si", 0.8444, 0.9268, 0.6239], ["O", 0.9779, 0.8382, 0.7599], ["Zn", 0.6166, 0.4226, 0.6706], ["Zn", 0.0676, 0.6633, 0.6241], ["O", 0.9893, 0.5358, 0.7687], ["Zn", 0.9675, 0.8085, 0.9471], ["Zn", 0.0829, 0.2023, 0.8892], ["N", 0.3449, 0.6627, 0.9612], ["O", 0.8367, 0.0318, 0.7478], ["O", 0.3959, 0.4528, 0.8656], ["N", 0.3505, 0.165, 0.9568], ["N", 0.0681, 0.3639, 0.9036], ["O", 0.1972, 0.1438, 0.905], ["Zn", 0.6769, 0.6524, 0.6243], ["Zn", 0.7955, 0.4477, 0.6207], ["N", 0.3083, 0.1449, 0.6025], ["O", 0.8754, 0.1548, 0.9623], ["N", 0.8903, 0.6456, 0.8192], ["Zn", 0.8562, 0.4893, 0.9447], ["Si", 0.3469, 0.7619, 0.8475], ["N", 0.0161, 0.3459, 0.6504], ["N", 0.7808, 0.8314, 0.8517], ["Zn", 0.4806, 0.6567, 0.6671], ["Si", 0.0065, 0.3469, 0.6163], ["O", 0.2027, 0.3741, 0.9648], ["Zn", 0.6028, 0.8226, 0.7238], ["Zn", 0.0133, 0.7869, 0.724], ["Zn", 0.3213, 0.9916, 0.6192], ["N", 0.5536, 0.4084, 0.9093], ["N", 0.5682, 0.3387, 0.7059], ["N", 0.0486, 0.3153, 0.7524], ["Zn", 0.49, 0.0732, 0.6752], ["O", 0.357, 0.4834, 0.9222], ["Si", 0.3435, 0.8996, 0.7339], ["Zn", 0.2676, 0.4876, 0.8898], ["Zn", 0.3564, 0.2826, 0.9253], ["O", 0.2899, 0.9477, 0.7607], ["O", 0.552, 0.8597, 0.6558], ["N", 0.6817, 0.1243, 0.6788], ["N", 0.4301, 0.8047, 0.7422], ["Si", 0.347, 0.5126, 0.953], ["N", 0.1356, 0.8139, 0.9608], ["O", 0.6467, 0.4736, 0.8551], ["O", 0.4804, 0.9803, 0.6032], ["Zn", 0.7239, 0.6528, 0.833], ["Zn", 0.6443, 0.2136, 0.7165], ["Si", 0.3235, 0.5005, 0.6144], ["Zn", 0.7762, 0.3908, 0.7715], ["Zn", 0.8632, 0.2072, 0.8555], ["Zn", 0.0945, 0.4914, 0.837], ["O", 0.0177, 0.4987, 0.6981], ["Zn", 0.5307, 0.1802, 0.9515], ["Zn", 0.6334, 0.526, 0.9395], ["O", 0.9773, 0.0183, 0.6033], ["O", 0.5155, 0.0069, 0.9634], ["N", 0.1898, 0.4354, 0.813], ["Zn", 0.176, 0.6701, 0.9526], ["O", 0.6869, 0.8742, 0.9635], ["O", 0.9543, 0.5364, 0.9097], ["O", 0.9215, 0.7797, 0.9099], ["Zn", 0.8818, 0.937, 0.7788], ["Zn", 0.9466, 0.6794, 0.7821], ["O", 0.3292, 0.6676, 0.6859], ["Zn", 0.3901, 0.2562, 0.72], ["O", 0.3301, 0.5026, 0.6464], ["Zn", 0.7121, 0.0657, 0.9065], ["Zn", 0.831, 0.8388, 0.8874], ["Zn", 0.8245, 0.754, 0.6782], ["O", 0.8279, 0.0263, 0.6478], ["Zn", 0.9649, 0.4314, 0.7331], ["Zn", 0.522, 0.3836, 0.7894], ["O", 0.4883, 0.5183, 0.9658], ["Zn", 0.8354, 0.2895, 0.6657], ["O", 0.73, 0.9058, 0.6945], ["O", 0.6899, 0.3471, 0.9627], ["O", 0.3105, 0.9681, 0.66], ["O", 0.3508, 0.6522, 0.6024], ["Zn", 0.5299, 0.8508, 0.6167], ["Zn", 0.06, 0.7788, 0.8351], ["Si", 0.8376, 0.9977, 0.951], ["O", 0.1636, 0.8242, 0.6033], ["O", 0.6106, 0.3402, 0.6352], ["O", 0.3228, 0.6935, 0.8798], ["O", 0.4223, 0.9205, 0.8604], ["Zn", 0.2713, 0.0586, 0.8796], ["O", 0.5223, 0.9071, 0.9098], ["O", 0.6805, 0.4932, 0.7657], ["Zn", 0.1538, 0.9932, 0.672], ["Zn", 0.6556, 0.8665, 0.8313], ["Zn", 0.2256, 0.0885, 0.8163], ["O", 0.7685, 0.5858, 0.6003], ["O", 0.6032, 0.658, 0.7356], ["Zn", 0.5437, 0.8595, 0.7739]]}, "definitions": "The barrier for holes is the channel's valence edge less the insulator's, and that for electrons is the insulator's conduction edge less the channel's. By our own rule, the glass's valence edge passes over one filled level for every 20 anions, which in oxides usually puts it 0.2 to 0.7 eV under the highest, and with nitrogen can put it further. Its conduction edge passes over up to as many empty levels that are spread over fewer than ten atoms.", "run_times": ["r²SCAN and HSE06 on the channel's crystal (4 atoms): 11 s on 16 vCPUs (Intel Xeon).", "melt, quench and vibrations of the glass with PET-MAD, 6 runs (143 atoms): 1,059 to 3,430 s each on 4 vCPUs (AMD EPYC, Intel Xeon).", "r²SCAN relaxation of the glass in the DFT code, 6 runs (143 atoms): 361 to 1,495 s each on 16 vCPUs (Intel Xeon).", "levels of the glass in the DFT code, once with HSE06 and twice with dielectric-dependent PBE0, 6 runs (143 atoms): 1,026 to 1,611 s each on 16 vCPUs (Intel Xeon).", "melt and quench of the insulator on the channel with PET-MAD, 10 runs (329 atoms): 772 to 2,306 s each on 16 vCPUs (AMD EPYC, Intel Xeon).", "r²SCAN relaxation of the stack in the DFT code, 10 runs (419 atoms): 436 to 1,204 s each on 16 vCPUs (Intel Xeon)."]}